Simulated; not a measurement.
{"formula": "Sr2GaAlSe5", "space_group": "Cmc2_1", "property": "point defect", "of": {"defect": "Mg on Al's site"}, "method": {"name": "HSE06 supercell at one k-point, with the atoms held where r²SCAN+rVV10 left them after a search in PBEsol, and corrected for its size", "program": "VASP 6.6.1, with our DFT code for the band gap and the permittivities, and pydefect 0.10.1 for the correction", "known_error": "Only two deep acceptors' levels were checked, which were 0.06 and 0.13 eV deeper than measured; it binds localised holes less deeply than our study in r²SCAN, by up to 2 eV in the widest gaps."}, "notes": ["Charges from +1 to −1 were calculated, in a supercell of 54 atoms whose images lie 11.0 Å apart. There, at one mean-value k-point, away from Γ, VASP relaxed nine defect structures with PBEsol, and then, with r²SCAN+rVV10, the best at each charge that the defect held. A relaxation stops, often at its first step in the second functional, once it is predicted to gain under 4 meV more in the first or 8 meV in the second, and that gain is counted. One that runs out of steps may have up to 50 meV left. The size correction (after Kumagai and Oba) uses a static permittivity of 12.5 to 16.3 by axis.", "This Mg has no valence electron left to give once the defect's charge is −1, so at +1 the further holes are on the host's atoms. Only the nearest neighbours are listed, so longer bonds may be left out.", "The remaining notes are on the crystal's structure and ground state.", "The gap in r²SCAN+rVV10 is typically 20 to 30% too narrow, by our tests."], "caution": "Some of these results are doubtful; see the notes after them.", "values": {"host_band_gap_eV": 2.27, "stable_charges": null, "transition_levels": [{"charges": "+1/0", "above_valence_band_eV": null, "below_conduction_band_eV": null}, {"charges": "0/-1", "above_valence_band_eV": null, "below_conduction_band_eV": null}]}, "structure": {"cell": {"a": 3.889, "b": 18.713, "c": 12.404}, "sites": [["Sr", "4a", 0, 0.1156, 0], ["Sr", "4a", 0, 0.1231, 0.3794], ["Ga", "4a", 0, 0.4371, 0.2329], ["Al", "4a", 0, 0.2265, 0.6575], ["Se", "4a", 0, 0.0429, 0.6222], ["Se", "4a", 0, 0.2835, 0.0216], ["Se", "4a", 0, 0.3114, 0.2926], ["Se", "4a", 0, 0.3525, 0.687], ["Se", "4a", 0, 0.4956, 0.4007]], "relaxed_in": "r²SCAN+rVV10", "starting_structure": "a calculated one from the Alexandria database"}, "ground_state": {"method": "r²SCAN+rVV10", "program": "our DFT code", "energy_above_hull_meV_per_atom": 67, "magnetic_order": "none"}, "notes_on_the_results": {"notes": ["VASP then ran HSE06 on three of the defect's structures and on the perfect cell, with the atoms held. Those are the states that were stable in r²SCAN or might become so, and the hybrid hasn't tested any other charge. The valence-band top is the perfect cell's highest level, moved by r²SCAN's step from its k-point to the true top, and the gap of 2.3 eV is HSE06's by our DFT code.", "As the Fermi level rises through the gap, the defect's charge seems to go from +1 to 0, then −1. (+1/0) isn't settled: at a charge of 0, the study in r²SCAN, with self-interaction taken out, traps its hole, and the hybrid binds it less than that study does, and by under 0.6 eV if at all, on a structure from that study. The charge of +1 may not be stable at all, since the state at a charge of 0 may lie lower. (0/−1) isn't settled: at a charge of 0, the study in r²SCAN, with self-interaction taken out, traps its hole, and the hybrid binds it less than that study does, and by under 0.6 eV if at all, on a structure from that study. Whatever that state's energy, the charges +1 and −1 cross 0.12 eV above the valence-band top and 2.15 eV below the conduction-band bottom, so the acceptor level is at least that deep.", "Counting from the valence-band top, the study from r²SCAN+rVV10's energies, in the same gap, has (0/−1) at 0.39 eV. That study's energy at a charge of 0 isn't plain r²SCAN's, whose self-interaction tends to spread a carrier. The trapped hole's energy is taken from its orbital, as calculated in the same structure without that carrier.", "At a charge of −1, it has 5 Se at 2.55 to 2.80 Å, where Al had 5 Se at 2.39 to 2.66 Å. At a charge of +1, it has 6 Se at 2.58 to 2.93 Å, where Al had 5 Se at 2.39 to 2.66 Å, and lies 0.7 Å off the site, and one Se atom has moved 0.8 Å off its site, and two Se have formed a bond of 2.46 Å.", "With self-interaction taken out, the study in r²SCAN traps a hole 0.39 eV from the valence-band top, at a charge of 0. Methods can differ by half an eV or more on such a carrier, even on one structure.", "These further numbers aren't settled. A state at a charge of 0 isn't counted, since a carrier is bound less than in r²SCAN with its self-interaction taken out. If it is counted, then by HSE06's own states, at +1, 0 and −1, (+1/0) lies 0.04 eV above the valence-band top, and (0/−1) lies 0.19 eV above the valence-band top.", "No starting structure put a second hole into the first one's distortion, so a state with two may lie lower than any here, which would deepen its level or add one."]}, "run_times": {"this_property": ["Our DFT code, r²SCAN single point, 2 runs (18 atoms): 13 s (20 k-points) and 39 s (80 k-points) on 4 vCPUs (AMD EPYC).", "Our DFT code, r²SCAN single point with band energies (18 atoms, 20 k-points, bands at 48 k-points): 17 s on 16 vCPUs (AMD EPYC).", "Our DFT code, r²SCAN single point with band energies, 2 runs (18 atoms): 20 s (20 k-points, bands at 8 k-points) and 31 s (81 k-points, bands at 4 k-points) on 4 vCPUs (AMD EPYC).", "Our DFT code, HSE06 single point with band energies (18 atoms, 20 k-points, bands at 1 k-point): 3.3 min on 16 vCPUs (AMD EPYC).", "Our DFT code, r²SCAN DFPT Γ-point phonons, permittivity and Born charges with their ground state (18 atoms, 40 k-points, further k-points of its own for the field's response): 2.8 min on 16 vCPUs (AMD EPYC).", "pydefect, finite-size charge corrections, 18 runs: 2 to 4 s each on 4 vCPUs, summing to 52 s.", "Its runs, timed or not, include those on the perfect crystal, and the semilocal search for the defect's structures."]}}